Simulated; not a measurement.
{"formula": "Y2NiMnO6", "space_group": "P2_1/c", "property": "effective masses", "method": {"name": "r²SCAN+U without spin–orbit coupling or phonons, as the bare bands' conductivity masses, averaged over each edge's carriers at 300 K", "program": "The DFT code and BoltzTraP2 26.3.1", "known_error": "We have no test on magnets, whose masses depend strongly on the functional and the U."}, "notes": ["A carrier's mass is the harmonic mean over directions.", "The distance to the next band is the least at one k-point, among the states within 0.1 eV of the edge.", "A density-of-states mass is that of one band with both spins which would hold as many carriers.", "The moments are held in their order, which a real crystal may have lost at 300 K. Another order, even of nearly the same energy, can halve or double a heavy mass.", "These masses can depend strongly on the U, and with the same U two codes differed by a quarter in one of our tests. Real carriers in such a crystal may hop as small polarons, which are left out.", "Coordinates of k are in the reciprocal axes of the conventional cell.", "The remaining notes are on the crystal's structure and ground state.", "In our tests on oxides, the gap in r²SCAN with a U missed measured ones by 0.5 eV on average, and was about as often too wide as too narrow.", "r²SCAN+U can choose the wrong magnetic order, or give one to a crystal that really has none."], "caution": "Some of these results are doubtful; see the notes after them.", "structure": {"cell": {"a": 5.225, "b": 5.542, "c": 9.105, "beta": 124.6}, "sites": [["Y", "4e", 0.2303, 0.0707, 0.7489], ["Ni", "2a", 0, 0, 0], ["Mn", "2d", 0.5, 0, 0.5], ["O", "4e", 0.1515, 0.1874, 0.4488], ["O", "4e", 0.2614, 0.7084, 0.444], ["O", "4e", 0.3637, 0.0351, 0.2582]], "relaxed_in": "r²SCAN+U (U = 2.4 eV on Ni and 1.7 eV on Mn)", "starting_structure": "a calculated one from the Materials Project"}, "values": {"electron_mass_mₑ": 2.4, "electron_masses_by_direction_mₑ": {"along b": 1.9, "normal to the ab plane": 2.1, "along a": 4.1}, "electron_density_of_states_mass_mₑ": 2.7, "effective_density_of_conduction_states_at_300_K_per_cm3": 1.1e+20, "conduction_bottom_at": "zone-boundary point k = (0.5, 0.5, −0.5)", "distance_to_the_next_conduction_band_of_its_spin_eV": 0.0, "distance_to_the_conduction_bottom_of_the_other_spin_eV": 0.82, "hole_mass_mₑ": 2.1, "hole_masses_by_direction_mₑ": {"at 4° from the normal to the ab plane": 1.5, "along b": 2.5, "at 4° from a": 3.1}, "hole_density_of_states_mass_mₑ": 1.8, "effective_density_of_valence_states_at_300_K_per_cm3": 6e+19, "valence_top_at": "zone-boundary point k = (0.5, 0, 0)", "distance_to_the_next_valence_band_of_its_spin_eV": 0.0, "distance_to_the_valence_top_of_the_other_spin_eV": 0.42}, "ground_state": {"method": "r²SCAN+U", "program": "dft", "energy_above_hull_meV_per_atom": 0, "magnetic_order": "ferromagnetic"}, "notes_on_the_results": {"notes": ["Two bands of one spin meet at the conduction bottom."]}, "run_times": {"this_property": ["r²SCAN+U single point with band energies, 5 runs (20 atoms, 200 k-points, spin-polarised): from 51 s (bands at 288 k-points) to 87 s (bands at 77 k-points) on 16 vCPUs, summing to 6.3 min.", "BoltzTraP2, band interpolation and Boltzmann transport (20 atoms, 10 bands, 589 irreducible k-points): 10 s on 4 vCPUs (AMD EPYC).", "Together these used 1.7 vCPU-hours."]}}